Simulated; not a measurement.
{"formula": "Rh2Ga9", "space_group": "P2_1/c", "property": "electric field gradients and quadrupole couplings", "method": {"name": "r²SCAN", "program": "dft", "known_error": "In our tests on 74 crystals, 83 quadrupole couplings of various elements lay typically 10% from the measured ones, and within 25% four times in five, though small ones can be far off."}, "notes": ["The gradients are for atoms at rest. Vzz is the tensor's principal value of largest size. A coupling is the size of eQVzz/h, for the isotope's tabulated quadrupole moment Q (Stone, IAEA, INDC(NDS)-0833, 2021). A site's number counts its element's sites in the structure's order."], "caution": "Some of these results are doubtful; see the notes after them.", "structure": {"cell": {"a": 6.405, "b": 6.397, "c": 8.773, "beta": 92.89}, "sites": [["Rh", "4e", 0.2606, 0.1306, 0.8311], ["Ga", "2a", 0, 0, 0], ["Ga", "4e", 0.0999, 0.7066, 0.2193], ["Ga", "4e", 0.2175, 0.1065, 0.5426], ["Ga", "4e", 0.3914, 0.6922, 0.4963], ["Ga", "4e", 0.396, 0.0024, 0.2744]], "relaxed_in": "r²SCAN", "starting_structure": "a calculated one from the Materials Project"}, "values": {"sites": {"Rh": {"Vzz_1e21_V_per_m2": -1.42, "asymmetry": 0.85}, "Ga1": {"Vzz_1e21_V_per_m2": -16.6, "asymmetry": 0.27, "Vzz_axis": "towards a neighbouring Rh", "isotope": "69Ga", "quadrupole_coupling_size_MHz": 68.7, "highest_NQR_line_MHz": 34.8}, "Ga2": {"Vzz_1e21_V_per_m2": 9.05, "asymmetry": 0.76, "Vzz_axis": "at 87° to its shortest bond (to Rh)", "isotope": "69Ga", "quadrupole_coupling_size_MHz": 37.4, "highest_NQR_line_MHz": 20.4}, "Ga3": {"Vzz_1e21_V_per_m2": -10.2, "asymmetry": 0.5, "Vzz_axis": "at 14° to its shortest bond (to Rh)", "isotope": "69Ga", "quadrupole_coupling_size_MHz": 42.4, "highest_NQR_line_MHz": 22.0}, "Ga4": {"Vzz_1e21_V_per_m2": 4.84, "asymmetry": 0.47, "Vzz_axis": "at 77° to its shortest bond (to Rh)", "isotope": "69Ga", "quadrupole_coupling_size_MHz": 20.0, "highest_NQR_line_MHz": 10.4}, "Ga5": {"Vzz_1e21_V_per_m2": -8.0, "asymmetry": 0.82, "Vzz_axis": "at 22° to its shortest bond (to Rh)", "isotope": "69Ga", "quadrupole_coupling_size_MHz": 33.1, "highest_NQR_line_MHz": 18.3}}}, "ground_state": {"method": "r²SCAN", "program": "dft", "energy_above_hull_meV_per_atom": 8, "magnetic_order": "none"}, "notes_on_the_results": {"notes": ["By Löwdin's projections, Ga1's p orbital along the axis of Vzz holds 0.80 electrons, and the two across it 0.55 each on average; Ga2's p orbital along the axis of Vzz holds 0.55 electrons, and the two across it 0.70 each on average; Ga3's p orbital along the axis of Vzz holds 0.78 electrons, and the two across it 0.61 each on average. These counts move charge from anions to cations, so they compare only between sites with like neighbours, and to about 0.03 electron. In our tests such counts followed large changes of a gradient, but not always those of about 10%.", "At Rh, a coarser mesh of k-points may change the gradient by up to a quarter, or by 0.04 × 10²¹ V/m² where it is small.", "Where the asymmetry is near 1, Vzz's sign and axis say little."]}, "run_times": {"this_property": ["r²SCAN single point with electric field gradients, 2 runs (22 atoms): 29 s (240 k-points) and 57 s (560 k-points) on 16 vCPUs (AMD EPYC).", "r²SCAN single point (22 atoms, 280 k-points): 51 s on 16 vCPUs (AMD EPYC).", "Together these used 37 vCPU-minutes."]}}